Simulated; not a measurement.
{"formula": "Sc3HfC2Se2", "space_group": "P3m1", "property": "orbital make-up of the electronic states", "method": {"name": "r²SCAN, with Löwdin's projections of the states", "program": "our DFT code", "known_error": "In our tests on 61 crystals, our DFT code and VASP agreed within 0.05 eV on a centre and 1 point on a share nine times in ten, but another choice of orbitals often changes a share by 10 to 60% of itself, and typically moves a centre by 0.1 eV, or by 0.3 for an early metal's d and 0.7 for a metal's p."}, "notes": ["Our DFT code projects the states on free atoms' orbitals, made orthogonal by Löwdin's method, and our own script averages over energy, so counts and shares are approximate.", "A shell's centre is the mean energy of the middle 80% of its filled states, over all its element's atoms, and its marks are the means around their 10% and 90% points. Its count includes its share of the bonds, so a formally empty shell has one too.", "Energies are from the Fermi level, and states are counted down to −17 eV. A shell may have gaps between its marks, so its centre is a mean and needn't be a level. Weight in a distant band can pull a mark far out, and the centre too.", "Densities of states are of both spins, and are converged to about 5%, except beside narrow peaks and in dips. Those at the Fermi level are averaged over about 0.1 eV, so beside a steep edge they take in its tail.", "The rest of the states lies in shells that aren't named, such as most elements' outer s, or in no orbital, as between the atoms. Most metals' empty p shells aren't projected on, so their neighbours' counts and shares take in part of that weight.", "The d shell of Sc is wide enough to take in part of the neighbours' states, so its weight in the filled states and at the Fermi level can be too high.", "These states are calculated without spin–orbit coupling, which would split Hf 5d and Se 4p."], "structure": {"cell": {"a": 3.486, "c": 12.332}, "sites": [["Sc", "1a", 0, 0, 0], ["Sc", "1a", 0, 0, 0.3004], ["Sc", "1b", "1/3", "2/3", 0.4947], ["Hf", "1b", "1/3", "2/3", 0.8039], ["C", "1c", "2/3", "1/3", 0.4002], ["C", "1c", "2/3", "1/3", 0.8945], ["Se", "1a", 0, 0, 0.6522], ["Se", "1b", "1/3", "2/3", 0.1487]], "relaxed_in": "r²SCAN", "starting_structure": "a calculated one from the Open Quantum Materials Database"}, "values": {"filled_shells": {"Sc 3d": {"electrons_per_atom": 1.8, "centre_eV": -3.09, "lower_mark_eV": null, "upper_mark_eV": -0.9}, "Hf 5d": {"electrons_per_atom": 2.8, "centre_eV": null, "lower_mark_eV": null, "upper_mark_eV": -1.2}, "C 2p": {"electrons_per_atom": 3.5, "centre_eV": -2.63, "lower_mark_eV": -4.2, "upper_mark_eV": -1.7}, "Se 4p": {"electrons_per_atom": 4.7, "centre_eV": -4.22, "lower_mark_eV": -6.0, "upper_mark_eV": -2.1}}, "states_at_the_fermi_level_per_eV_per_atom": 0.29, "mean_states_per_eV_per_atom_in_ranges_from_the_fermi_level": {"−1.5 to 0 eV": 0.13, "−0.3 to 0 eV": 0.22, "0 to 0.3 eV": 0.37, "0 to 1.5 eV": 0.32}, "shares_at_the_fermi_level_percent": {"Sc 3d": 65, "Hf 5d": 22, "C 2p": 5, "Se 4p": 4, "the rest": 4}, "states_at_the_fermi_level_per_eV_per_atom_of_its_element": {"Sc 3d": 0.51, "Hf 5d": 0.52, "C 2p": 0.053, "Se 4p": 0.051}}, "ground_state": {"method": "r²SCAN", "program": "our DFT code", "energy_above_hull_meV_per_atom": 58, "magnetic_order": "none"}, "notes_on_the_results": {"notes": ["Part of Hf 5d lies far down, among the s bands, which pull its lower mark down to −10.5 eV, and can pull its centre too, which comes out at −4.14 eV, so neither is given as a value.", "Part of Sc 3d lies far down, among the s bands, which pull its lower mark down to −8.7 eV, so that isn't given as a value.", "Within 1.5 eV of the Fermi level the density of states, per eV and atom and averaged over about 0.1 eV, is highest (0.46) at the upper end of that range. Within 1.5 eV of the Fermi level it is lowest (0.057) at −1.00 eV."]}, "run_times": {"this_property": ["Our DFT code, r²SCAN single point with density of states (8 atoms, 432 k-points, 2,904-point k-mesh for the density of states): 26 s on 16 vCPUs (AMD EPYC)."]}}